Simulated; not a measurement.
{"formula": "RbNbO(P2O7)", "space_group": "P2_1/c", "property": "orbital make-up of the electronic states", "method": {"name": "r²SCAN, with Löwdin's projections of the states", "program": "our DFT code", "known_error": "In our tests on 61 crystals, our DFT code and VASP agreed within 0.05 eV on a centre and 1 point on a share nine times in ten, but another choice of orbitals often changes a share by 10 to 60% of itself, and typically moves a centre by 0.1 eV, or by 0.3 for an early metal's d and 0.7 for a metal's p."}, "notes": ["Our DFT code projects the states on free atoms' orbitals, made orthogonal by Löwdin's method, and our own script averages over energy, so counts and shares are approximate.", "A shell's centre is the mean energy of the middle 80% of its filled states, over all its element's atoms, and its marks are the means around their 10% and 90% points. Its count includes its share of the bonds, so a formally empty shell has one too.", "What a shell has below the lowest energy that is counted, as in the 2s bands of N, O and F, is left out, so its count can be short.", "Energies are from the valence-band top, and states are counted down to −12 eV, or −17 for Rb 4p. A shell may have gaps between its marks, so its centre is a mean and needn't be a level. Weight in a distant band can pull a mark far out, and the centre too.", "The shares of the highest filled and the lowest empty state are means over any states that are degenerate with them. Those within 0.3 eV can differ, since a flatter band nearby can outweigh that state.", "The rest of the states lies in shells that aren't named, such as most elements' outer s, or in no orbital, as between the atoms. Most metals' empty p shells aren't projected on, so their neighbours' counts and shares take in part of that weight.", "These states are calculated without spin–orbit coupling, which would split Rb 4p.", "The remaining notes are on the crystal's structure and ground state.", "A real form can lie above another if it is made at high pressure or temperature. DFT can also misrank two forms, as r²SCAN puts rutile above anatase, and hcp Co above bcc.", "In a wide-gap oxide of Ti, V, Nb, Ta, Mo or W, the gap in r²SCAN is typically 0 to 15% below the measured edge of absorption, by our tests."], "caution": "The crystal's structure or ground state is in some doubt; see the notes after the results.", "values": {"filled_shells": {"Rb 4p": {"electrons_per_atom": 6.0, "centre_eV": -7.74, "lower_mark_eV": -7.9, "upper_mark_eV": -7.4}, "Nb 4d": {"electrons_per_atom": 2.6, "centre_eV": -3.41, "lower_mark_eV": -7.0, "upper_mark_eV": -1.2}, "P 3p": {"electrons_per_atom": 1.1, "centre_eV": -5.07, "lower_mark_eV": -8.6, "upper_mark_eV": -1.7}, "O 2p": {"electrons_per_atom": 5.0, "centre_eV": -2.48, "lower_mark_eV": -6.4, "upper_mark_eV": -0.3}}, "shares_within_0.3_eV_of_the_valence_band_top_percent": {"O 2p": 97, "Nb 4d": 1, "P 3p": 1, "the rest": 2}, "shares_within_0.3_eV_of_the_conduction_band_bottom_percent": {"Nb 4d": 75, "O 2p": 15, "P 3p": 4, "the rest": 6}, "shares_of_the_highest_filled_state_percent": {"O 2p": 98, "the rest": 1}, "shares_of_the_lowest_empty_state_percent": {"Nb 4d": 78, "O 2p": 12, "P 3p": 5, "the rest": 6}}, "structure": {"cell": {"a": 5.206, "b": 12.035, "c": 13.001, "beta": 113.3}, "sites": [["Rb", "4e", 0.1999, 0.1279, 0.4585], ["Nb", "4e", 0.4188, 0.1119, 0.1756], ["P", "4e", 0.0964, 0.7009, 0.8368], ["P", "4e", 0.1186, 0.0688, 0.87], ["O", "4e", 0.0731, 0.1794, 0.7959], ["O", "4e", 0.0819, 0.2108, 0.1369], ["O", "4e", 0.1354, 0.5975, 0.9025], ["O", "4e", 0.172, 0.5231, 0.6526], ["O", "4e", 0.2779, 0.1069, 0.9871], ["O", "4e", 0.2725, 0.513, 0.3249], ["O", "4e", 0.3713, 0.7454, 0.346], ["O", "4e", 0.465, 0.621, 0.1809]], "relaxed_in": "r²SCAN", "starting_structure": "a calculated one from the Materials Project"}, "ground_state": {"method": "r²SCAN", "program": "our DFT code", "energy_above_hull_meV_per_atom": 14, "magnetic_order": "none"}, "notes_on_the_results": {"notes": ["The highest energy at which Rb 4p holds most of the states is −7.58 eV, with no empty range between that and the next filled states.", "The remaining notes are on the crystal's structure and ground state.", "The crystal lies 14 meV per atom above another structure of this formula, one from OQMD in space group C2/m."]}, "run_times": {"this_property": ["Our DFT code, r²SCAN single point with density of states (48 atoms, 45 k-points, 275-point k-mesh for the density of states): 2.5 min on 16 vCPUs (AMD EPYC)."]}}